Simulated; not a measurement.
{"formula": "Nb6PtAu", "space_group": "Pm-3", "property": "optical response and colour of a metal", "method": {"name": "r²SCAN", "program": "dft", "known_error": "In our tests on 21 metals, its reflectance near 633 nm missed the measured one by 4 percentage points in the median, but by 19 to 28 in copper, TiN and AuAl₂, and in an earlier test by 38 in VN."}, "notes": ["The spectrum is that of independent particles, without local fields or spin–orbit coupling. The free electrons' damping isn't calculated, but taken as 0.1 eV. The transitions between bands are smeared by 0.1 eV, and their lifetimes, which would smooth peaks and dips, are left out.", "A reflectance is a flat surface's at normal incidence, and the colour is that of its mirror reflection in daylight. They and ε are means over polarisations. The film is free-standing and has that mean ε, and the sunlight is AM1.5G. The sphere is far smaller than the wavelength, and a value for a range is a mean over photon energy. The dip is the lowest clear local minimum from 390 to 750 nm, and its place is only rough.", "The lowest plasmon is taken as the first energy at which ε₁ rises through zero with an ε₂ under 2, or under 5 if that zero is sharp. The strongest peak of energy loss can lie far higher. Over 8 eV ε₁ often grazes zero, so the plasmon can be many eV wide, and another zero could have counted. Its energy hasn't been tested against measurement."], "values": {"unscreened_plasma_energy_of_free_electrons_eV": 3.28, "lowest_plasmon_eV": 13.83, "interband_onset_eV": null, "reflectance_percent": {"450 nm": 65, "550 nm": 64, "633 nm": 64, "650 nm": 65}, "permittivity_at_633_nm": {"ε1": -6.1, "ε2": 32}, "dip_in_reflectance": {"wavelength_nm": 580, "reflectance_percent": 63}, "interband_ε2": {"0.5 eV": 121, "0.75 eV": 83, "1 eV": 67, "1.25 eV": 49, "1.5 eV": 45, "2 eV": 31, "3 eV": 18, "5 eV": 10}, "plasmonic_quality_−ε1/ε2_at_633_nm": 0.19, "colour_CIELAB": {"L*": 84, "a*": -1, "b*": -1, "C*": 2}, "sunlight_absorbed_by_an_opaque_piece_percent": 32, "daylight_through_a_10_nm_film_percent": 12, "absorption_of_a_small_sphere_in_water_um2_per_um3": {"400 to 700 nm": 9.7, "700 to 1350 nm": 2.9}, "mean_interband_ε2_from_800_to_2500_nm": 68}, "structure": {"cell": {"a": 5.194}, "sites": [["Nb", "6f", 0.2457, 0, 0.5], ["Pt", "1a", 0, 0, 0], ["Au", "1b", 0.5, 0.5, 0.5]], "relaxed_in": "r²SCAN", "starting_structure": "a calculated one from the Materials Project"}, "ground_state": {"method": "r²SCAN", "program": "dft", "energy_above_hull_meV_per_atom": 12, "magnetic_order": "none"}, "notes_on_the_results": {"notes": ["With the transitions between bands, the lowest plasmon lies at 13.83 eV, where the mean ε₁ rises through zero and ε₂, with the free electrons' part, is 1.5.", "The mean ε₂ of the transitions between bands is already over 1 at 0.3 eV, the lowest energy that is looked at, so no onset is given. A clear window, in which it stays under 1 just above the plasmon, is looked for only where the plasmon lies under 5 eV.", "The absorption of a small sphere of it in water has no strong, clear peak between 0.5 and 5 eV, but rises to 52 μm² per μm³ by 5 eV. The sphere's plasmon needs ε₁ near −3.5 and a small ε₂."]}, "run_times": {"this_property": ["r²SCAN single point with independent-particle optics (8 atoms, 432 k-points, 137 bands, k·p interpolation between the k-points): 46 s on 4 vCPUs (Intel Xeon)."]}}